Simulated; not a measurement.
{"formula": "KH5", "space_group": "Imm2", "property": "spin–orbit splittings at the band edges", "method": {"name": "r²SCAN with spin–orbit coupling", "program": "dft", "known_error": "In our tests on 11 semiconductors with no atom heavier than tellurium, r²SCAN's split-off energies were typically 5% under the measured ones (in Carrier and Wei, arXiv:cond-mat/0403409), while its gaps are usually too narrow, and its spin splittings have had only one test against measurement (Sakano et al., arXiv:1205.3005)."}, "notes": ["The bands, and so the gap, were made self-consistent with spin–orbit coupling, with no atom moved.", "Coordinates of k are in the reciprocal axes of the conventional cell.", "The remaining notes are on the crystal's structure and ground state.", "The gap in r²SCAN is typically 20 to 30% too narrow, by our tests."], "structure": {"cell": {"a": 4.944, "b": 5.065, "c": 5.642}, "sites": [["K", "2a", 0, 0, 0], ["H", "2b", 0, 0.5, 0.1843], ["H", "2b", 0, 0.5, 0.3181], ["H", "2b", 0, 0.5, 0.7767], ["H", "4c", 0.0762, 0, 0.4762]], "relaxed_in": "r²SCAN", "starting_structure": "a calculated one from the Alexandria database"}, "values": {"r²SCAN_gap_without_the_coupling_eV": 3.45, "r²SCAN_gap_with_the_coupling_eV": 3.45, "valence_top_at": "Γ", "conduction_bottom_at": "near k = (0.21, 0.76, 0.01)", "valence_spin_splitting_meV": 0, "valence_spin_splitting_coefficient_α_eV_Å": "under 0.05", "conduction_spin_splitting_meV": 0}, "ground_state": {"method": "r²SCAN", "program": "dft", "energy_above_hull_meV_per_atom": 47, "magnetic_order": "none"}, "notes_on_the_results": {"notes": ["Without the coupling, neither edge is a threefold level that lies clear of the other bands, so no split-off energy is given.", "Spins at the valence edge: the band's two branches lie within 1 meV of each other. Near Γ they have no splitting that is linear in k, or one with a coefficient under 0.05 eV Å.", "Spins at the conduction edge: the band's two branches lie within 1 meV of each other. The edge is a valley away from the k-points at which time reversal makes them meet, so it has no linear coefficient.", "The remaining notes are on the crystal's structure and ground state.", "The crystal's relaxation began in space group Cm with 6 atoms in the primitive cell, and ended within 0.03 Å of the higher symmetry of space group Imm2."]}, "run_times": {"this_property": ["r²SCAN+SOC single point with band energies (6 atoms, 5×5×5 k-mesh, with a search for the band edges over many further k-points): 9 s on 16 vCPUs (Intel Xeon)."]}}